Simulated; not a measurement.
{"formula": "YFeRu", "space_group": "Imma", "property": "orbital make-up of the electronic states", "method": {"name": "r²SCAN, with Löwdin's projections of the states", "program": "our DFT code", "known_error": "In our tests on 61 crystals, our DFT code and VASP agreed within 0.05 eV on a centre and 1 point on a share nine times in ten, but another choice of orbitals often changes a share by 10 to 60% of itself, and typically moves a centre by 0.1 eV, or by 0.3 for an early metal's d and 0.7 for a metal's p."}, "notes": ["Our DFT code projects the states on free atoms' orbitals, made orthogonal by Löwdin's method, and our own script averages over energy, so counts and shares are approximate.", "A shell's centre is the mean energy of the middle 80% of its filled states, over all its element's atoms, and its marks are the means around their 10% and 90% points. Its count includes its share of the bonds, so a formally empty shell has one too.", "Energies are from the Fermi level, and states are counted down to −12 eV, or −17 for Y 4d. A shell may have gaps between its marks, so its centre is a mean and needn't be a level. Weight in a distant band can pull a mark far out, and the centre too.", "Densities of states are of both spins, and are converged to about 5%, except beside narrow peaks and in dips. Those at the Fermi level are averaged over about 0.1 eV, so beside a steep edge they take in its tail.", "The rest of the states lies in shells that aren't named, such as most elements' outer s, or in no orbital, as between the atoms. Most metals' empty p shells aren't projected on, so their neighbours' counts and shares take in part of that weight.", "The d shell of Y is wide enough to take in part of the neighbours' states, so its weight in the filled states and at the Fermi level can be too high.", "The remaining notes are on the crystal's structure and ground state.", "r²SCAN puts the magnetic metals Cr, Fe and Co too low in energy beside many of their compounds, so one that has been made can seem unstable, most of all where that element is among its competing phases.", "r²SCAN can give a metal moments that are too large, or that the real one lacks, and can choose the wrong order."], "structure": {"cell": {"a": 5.215, "b": 5.395, "c": 7.372}, "sites": [["Y", "4e", 0, 0.25, 0.6264], ["Fe", "4c", 0.25, 0.25, 0.25], ["Ru", "4a", 0, 0, 0]], "relaxed_in": "r²SCAN", "starting_structure": "a calculated one from the Open Quantum Materials Database"}, "values": {"filled_shells": {"Y 4d": {"electrons_per_atom": 2.2, "centre_eV": -2.13, "lower_mark_eV": -4.2, "upper_mark_eV": -0.5}, "Fe 3d": {"electrons_per_atom": 6.6, "centre_eV": -2.72, "lower_mark_eV": -4.2, "upper_mark_eV": -0.7}, "Ru 4d": {"electrons_per_atom": 7.4, "centre_eV": -2.29, "lower_mark_eV": -4.0, "upper_mark_eV": -0.8}}, "states_at_the_fermi_level_per_eV_per_atom": 0.73, "mean_states_per_eV_per_atom_in_ranges_from_the_fermi_level": {"−1.5 to 0 eV": 1.08, "−0.3 to 0 eV": 0.72, "0 to 0.3 eV": 0.79, "0 to 1.5 eV": 0.82}, "shares_at_the_fermi_level_percent": {"Ru 4d": 33, "Fe 3d": 31, "Y 4d": 20, "the rest": 15}, "states_at_the_fermi_level_per_eV_per_atom_of_its_element": {"Y 4d": 0.45, "Fe 3d": 0.68, "Ru 4d": 0.73}}, "ground_state": {"method": "r²SCAN", "program": "our DFT code", "energy_above_hull_meV_per_atom": 3, "magnetic_order": "ferromagnetic"}, "notes_on_the_results": {"notes": ["Within 1.5 eV of the Fermi level the density of states, per eV and atom and averaged over about 0.1 eV, is highest (1.52) at −0.85 eV. Within 1.5 eV of the Fermi level it is lowest (0.68) at +0.45 eV."]}, "run_times": {"this_property": ["Our DFT code, r²SCAN single point with density of states (6 atoms, 8×8×8 k-mesh, 16×16×16 k-mesh for the density of states, spin-polarised): 49 s on 16 vCPUs (AMD EPYC)."]}}